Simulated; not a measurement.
{"formula": "CoO2", "space_group": "Pnnm", "property": "orbital make-up of the electronic states", "method": {"name": "r²SCAN+U (U = 2.3 eV on Co), with Löwdin's projections of the states", "program": "our DFT code", "known_error": "In our tests on eleven compounds of Cr to Ni, VASP's U, which acts on other orbitals than our DFT code's, gave the d states 1 to 9 points more of the valence edge, in one made the lowest empty state another band's, and moved the d states' centre up by up to 0.4 eV and the anion's p down by up to 0.6 in the five where those were compared, while another choice of orbitals often changes a share by 10 to 60% of itself."}, "notes": ["Our DFT code projects the states on free atoms' orbitals, made orthogonal by Löwdin's method, and our own script averages over energy, so counts and shares are approximate.", "A shell's centre is the mean energy of the middle 80% of its filled states, over all its element's atoms, and its marks are the means around their 10% and 90% points. Its count includes its share of the bonds, so a formally empty shell has one too.", "What a shell has below the lowest energy that is counted, as in the 2s bands of N, O and F, is left out, so its count can be short.", "Energies are from the Fermi level, and states are counted down to −12 eV. A shell may have gaps between its marks, so its centre is a mean and needn't be a level. Weight in a distant band can pull a mark far out, and the centre too.", "The U lowers the filled states of the shell that it acts on and raises the empty ones, so these figures depend on its size.", "Densities of states are of both spins, and are converged to about 5%, except beside narrow peaks and in dips. Those at the Fermi level are averaged over about 0.1 eV, so beside a steep edge they take in its tail.", "The rest of the states lies in shells that aren't named, such as most elements' outer s, or in no orbital, as between the atoms. Most metals' empty p shells aren't projected on, so their neighbours' counts and shares take in part of that weight.", "The remaining notes are on the crystal's structure and ground state.", "r²SCAN+U can choose the wrong magnetic order, or give one to a crystal that really has none."], "caution": "The crystal's structure or ground state is in some doubt; see the notes after the results.", "structure": {"cell": {"a": 3.951, "b": 4.491, "c": 2.824}, "sites": [["Co", "2a", 0, 0, 0], ["O", "4g", 0.241, 0.3546, 0]], "relaxed_in": "r²SCAN+U (U = 2.3 eV on Co)", "starting_structure": "a calculated one from the Open Quantum Materials Database"}, "values": {"filled_shells": {"Co 3d": {"electrons_per_atom": 7.1, "centre_eV": -3.21, "lower_mark_eV": -6.2, "upper_mark_eV": -1.2}, "O 2p": {"electrons_per_atom": 4.8, "centre_eV": -4.17, "lower_mark_eV": -6.9, "upper_mark_eV": -1.2}}, "states_at_the_fermi_level_per_eV_per_atom": 0.021, "mean_states_per_eV_per_atom_in_ranges_from_the_fermi_level": {"−1.5 to 0 eV": 0.5, "−0.3 to 0 eV": 0.048, "0 to 0.3 eV": 0.047, "0 to 1.5 eV": 0.23}, "shares_at_the_fermi_level_percent": {"O 2p": 61, "Co 3d": 37, "the rest": 2}, "states_at_the_fermi_level_per_eV_per_atom_of_its_element": {"Co 3d": 0.023, "O 2p": 0.019}}, "ground_state": {"method": "r²SCAN+U", "program": "our DFT code", "energy_above_hull_meV_per_atom": 128, "magnetic_order": "ferromagnetic"}, "notes_on_the_results": {"notes": ["Within 1.5 eV of the Fermi level the density of states, per eV and atom and averaged over about 0.1 eV, is highest (1.14) at −0.85 eV. It stays above half of that from −1.28 to −0.68 eV. Within 1.5 eV of the Fermi level it is lowest (0.011) at +1.25 eV.", "The remaining notes are on the crystal's structure and ground state.", "The crystal's relaxation began in space group P4_2/mnm with 6 atoms in the primitive cell, and didn't keep that symmetry.", "The crystal comes out as a metal with its U, which suits insulators: a U favours moments, and an order of charges or orbitals that would open a gap can be missed."]}, "run_times": {"this_property": ["Our DFT code, r²SCAN+U single point with density of states (12 atoms, 8×8×8 k-mesh, 2,940-point k-mesh for the density of states, spin-polarised): 89 s on 16 vCPUs (Intel Xeon)."]}}